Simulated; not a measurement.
{"formula": "Nb2Co2AlBi", "space_group": "I-42d", "property": "lattice thermal conductivity", "of": {"temperature_K": 600}, "method": {"name": "the phonons' Boltzmann equation with three-phonon, four-phonon and isotope scattering, and wave-like tunnelling between branches, on forces from r²SCAN", "program": "The DFT code, phono3py 4.13 and FourPhonon 1.3, with our own scripts for the force constants", "known_error": "In our test of r²SCAN near 300 K on 44 crystals that are bonded in three dimensions, it lay typically 13% above single crystals' measured values and 50% above polycrystals', and one in ten was off by a factor of 2."}, "notes": ["The crystal is taken as perfectly ordered, and any mixing of its elements on one kind of site, as in a solid solution, would usually lower the conductivity, and greatly if their masses differ widely.", "The conductivity is a mean over directions, for the perfect lattice as it is at 0 K, whether or not that survives to this temperature.", "The force constants were fitted to the forces in 118 randomly displaced supercells, with Born charges found by perturbation theory with r²SCAN.", "The strongest bonds set the cubic forces' share, which says little of a loosely held atom.", "The carriers' medians are weighted by the heat that each mode carries, and that of the free path needn't be the product of the other two. These medians follow whichever modes still carry the heat, so more scattering can raise them.", "Branches are counted from the lowest at each wavevector.", "The phonons' mesh has 810 wavevectors, and a listed mode's share of the heat is that of all its equivalent wavevectors together. The modes nearest Γ also stand for the longer waves that the mesh misses, so their shares, and those of the lowest frequencies, depend on the mesh.", "Tunnelling between branches is in the conductivity, and is left out of the shares of the heat and of the medians.", "Wavevectors q are in the reciprocal axes of the conventional cell.", "The vibrations are calculated without spin–orbit coupling, which can shift them with such heavy atoms.", "The remaining notes are on the crystal's structure and ground state.", "r²SCAN puts the magnetic metals Cr, Fe and Co too low in energy beside many of their compounds, so one that has been made can seem unstable, most of all where that element is among its competing phases.", "In an intermetallic compound, boride, carbide or silicide of a transition metal, the gap in r²SCAN can be too wide as well as too narrow."], "values": {"conductivity_W_per_m_K": 5.7, "conductivity_by_axis_W_per_m_K": {"a": 6.2, "b": 6.2, "c": 4.7}, "isotopically_pure_conductivity_W_per_m_K": 5.7, "conductivity_in_100_nm_grains_W_per_m_K": 3.9, "conductivity_by_axis_within_one_100_nm_grain_W_per_m_K": {"a": 4.3, "b": 4.3, "c": 2.9}, "frequency_below_which_heat_is_carried_in_100_nm_grains_cm-1": {"50%": 76, "90%": 162}, "percent_of_heat_by_the_lowest_three_branches_in_100_nm_grains": 65, "lattice_thermal_diffusivity_mm2_per_s": 2.4, "isochoric_heat_capacity_MJ_per_m3_K": 2.37, "heat_carriers": {"median_free_path_nm": 40, "median_speed_km_per_s": 2.8, "median_lifetime_ps": 12, "percent_of_heat_capacity_that_carries_half_the_heat": 0.97}, "frequency_below_which_heat_is_carried_cm-1": {"50%": 64, "90%": 140}, "percent_of_heat_by_frequency_cm-1": {"0 to 20": 7, "20 to 40": 18, "40 to 60": 23, "60 to 80": 21, "80 to 100": 10, "100 to 120": 7, "120 to 140": 4, "140 to 160": 3, "160 to 180": 2, "180 to 200": 2, "over 200": 3}, "percent_of_heat_by_branch": {"1": 22, "2": 27, "3": 26, "4": 4, "5": 4, "6": 2, "7 to 36": 15}, "modes_that_carry_the_most_heat": [{"branch": 3, "at": "q = (1/9, 0, 0)", "equivalent_wavevectors": 4, "frequency_cm-1": 37, "speed_km_per_s": 5.7, "lifetime_ps": 36, "percent_of_heat": 4.2}, {"branch": 3, "at": "q = (1/9, 0, 1/5)", "equivalent_wavevectors": 8, "frequency_cm-1": 46, "speed_km_per_s": 5.2, "lifetime_ps": 25, "percent_of_heat": 3.9}, {"branch": 2, "at": "q = (1/9, 0, 0)", "equivalent_wavevectors": 4, "frequency_cm-1": 18, "speed_km_per_s": 2.9, "lifetime_ps": 94, "percent_of_heat": 2.8}, {"branch": 3, "at": "q = (0, 0, 1/5)", "equivalent_wavevectors": 2, "frequency_cm-1": 32, "speed_km_per_s": 5.7, "lifetime_ps": 50, "percent_of_heat": 2.5}, {"branch": 3, "at": "q = (1/9, 1/9, 1/5)", "equivalent_wavevectors": 8, "frequency_cm-1": 56, "speed_km_per_s": 5.0, "lifetime_ps": 19, "percent_of_heat": 2.4}, {"branch": 2, "at": "q = (1/9, 0, 1/5)", "equivalent_wavevectors": 8, "frequency_cm-1": 29, "speed_km_per_s": 3.4, "lifetime_ps": 33, "percent_of_heat": 2.2}, {"branch": 3, "at": "q = (1/9, 1/9, 0)", "equivalent_wavevectors": 4, "frequency_cm-1": 49, "speed_km_per_s": 5.3, "lifetime_ps": 26, "percent_of_heat": 2.1}, {"branch": 1, "at": "q = (1/9, 0, 0)", "equivalent_wavevectors": 4, "frequency_cm-1": 18, "speed_km_per_s": 2.8, "lifetime_ps": 72, "percent_of_heat": 2.1}], "heat_capacity_weighted_anharmonic_linewidth_percent_of_frequency": 1.3, "cubic_forces_at_classical_thermal_displacements_percent_of_harmonic": 16, "four_phonon_percent_of_heat_carrying_phonons_scattering": 4, "tunnelling_percent_of_conductivity": 4}, "structure": {"cell": {"a": 5.896, "c": 11.782}, "sites": [["Nb", "8c", 0, 0, 0.2409], ["Co", "8d", 0.2343, 0.25, 0.125], ["Al", "4a", 0, 0, 0], ["Bi", "4b", 0, 0, 0.5]], "relaxed_in": "r²SCAN", "starting_structure": "a calculated one from the Open Quantum Materials Database"}, "ground_state": {"method": "r²SCAN", "program": "dft", "energy_above_hull_meV_per_atom": 144, "magnetic_order": "none"}, "notes_on_the_results": {"notes": ["The conductivity would be 4% higher without four-phonon scattering, and 1% higher in the relaxation-time approximation.", "Our own correction for the longest sound waves, which phono3py's mesh samples poorly, gives 11% of the conductivity.", "The grains' walls are taken to scatter every phonon. The conductivity in grains includes 0.23 W/(m K) of tunnelling, which was calculated again with the walls' scattering added to the modes' widths. The values by axis within one grain include tunnelling.", "Tunnelling isn't calculated again for the mean values without four-phonon scattering and with one isotope of each element, but is held at 0.23 W/(m K).", "By the fitted force constants, the lowest optical mode at Γ is 85 cm⁻¹, moving the atoms mostly perpendicular to c, with 70% of its kinetic energy on Bi and 23% on Nb; and the lowest mode of the waves that double the cell, at the zone-boundary point q = (0, 0, 1), is 65 cm⁻¹, moving the atoms mostly perpendicular to c, with 65% of its kinetic energy on Bi, 23% on Nb and 12% on Co. A mode can be low because its atoms are heavy, so these shares needn't show which atom is held most loosely.", "A separate calculation of its harmonic spectrum, by frozen waves, found no imaginary mode at its own wavevectors."]}, "run_times": {"this_property": ["Drawing of randomly displaced supercells: 2 s on 4 vCPUs (AMD EPYC).", "r²SCAN single point, 98 runs: from 7 s (48 atoms, 2×2×2 k-mesh) to 67 s (60 atoms, 16 k-points) on 16 vCPUs, summing to 43 min.", "r²SCAN single point, 24 runs (36 atoms): from 34 s (9 k-points) to 54 s (12 k-points) on 4 vCPUs (Intel Xeon), summing to 18 min.", "r²SCAN DFPT permittivity and Born charges with their ground state (12 atoms, 147 k-points, further k-points of its own for the field's response): 80 s on 16 vCPUs (Intel Xeon).", "phono3py and FourPhonon, phonon Boltzmann transport with three-phonon scattering and randomly sampled four-phonon processes, after a fit of force constants to given forces (12 atoms, 810 three-phonon q-points): 4.2 min on 16 vCPUs (AMD EPYC).", "Together these used 14 vCPU-hours."]}}